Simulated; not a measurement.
{"formula": "U3O7F", "space_group": "Amm2", "property": "magnetic ground state among collinear orders", "method": {"name": "r²SCAN+U (U = 1 eV on uranium)", "program": "dft", "known_error": "On oxides and halides of Ce and uranium we have tested it on only two measured magnets, which are too few to give its error."}, "notes": ["The moments are spins alone, and a site's is that within a sphere whose radius is about 0.4 of its atom's shortest bond.", "A label such as U1 counts that element's sites, in the structure's order.", "The values with spin–orbit coupling rest on a further run, with no atom moved and the spins started along c. All the others leave it out. A small change in an actinide's spin doesn't show that the coupling matters little.", "The moments on uranium are the spins alone, without the orbital moment, which opposes the spin and is usually as large or larger. The real moments on uranium, and their order, may be quite different, or they may vanish.", "In our tests on UO₂, CeO₂ and CeF₃, the gap in r²SCAN+U was about 1 to 3 eV too narrow (against the measured gaps in Chen and Kaltsoyannis, J. Phys. Chem. C 126, 11426, 2022; Lukens et al., Chemical Science, 2023; and Itoh et al., Journal of Luminescence, 2009).", "With spin–orbit coupling a gap in r²SCAN+U is usually too narrow, so it needn't be nearer the real one than the gap without."], "caution": "Some of these results are doubtful; see the notes after them.", "values": {"magnetic_order": "antiferromagnetic", "kind_of_order_is_decided_in_this_method": true, "net_moment_μB_per_formula_unit": 0.0, "site_moments_μB": {"U1": [0.89, -0.89], "U2": [0.89, -0.89]}, "with_spin_orbit": {"sizes_of_spin_moments_μB": {"U": 0.81}}, "without_it_on_the_same_k_points": {"sizes_of_spin_moments_μB": {"U": 0.89}}, "list_of_orders": [{"order": "the ground state's order (spins opposed in all of the U1–U2 pairs at 3.65 Å, none of the U2–U2 pairs at 3.73 Å, all of the U1–U1 pairs at 4.14 Å, all of the U2–U2 pairs at 4.14 Å and all of the U1–U2 pairs at 4.17 Å)", "energy_meV_per_magnetic_atom": -11.7}, {"order": "spins opposed in none of the U1–U2 pairs at 3.65 Å, all of the U2–U2 pairs at 3.73 Å, all of the U1–U1 pairs at 4.14 Å, all of the U2–U2 pairs at 4.14 Å and all of the U1–U2 pairs at 4.17 Å", "energy_meV_per_magnetic_atom": -10.7}, {"order": "spins opposed in half of the U1–U2 pairs at 3.65 Å, half of the U2–U2 pairs at 3.73 Å, all of the U1–U1 pairs at 4.14 Å, all of the U2–U2 pairs at 4.14 Å and none of the U1–U2 pairs at 4.17 Å", "energy_meV_per_magnetic_atom": -10.2}, {"order": "parallel spins", "energy_meV_per_magnetic_atom": 0}]}, "structure": {"cell": {"a": 4.143, "b": 11.935, "c": 6.958}, "sites": [["U", "2a", 0, 0, 0], ["U", "4d", 0, 0.1941, 0.4978], ["O", "2b", 0.5, 0, 0.9992], ["O", "4d", 0, 0.1427, 0.1982], ["O", "4d", 0, 0.1513, 0.8199], ["O", "4e", 0.5, 0.1918, 0.5022], ["F", "2a", 0, 0, 0.5253]], "relaxed_in": "r²SCAN+U (U = 1 eV on uranium)", "starting_structure": "a calculated one, made by putting other elements into a structure from the Materials Project or the Crystallography Open Database and relaxing it with the learned potential PET-OMat"}, "ground_state": {"method": "r²SCAN+U", "program": "dft", "energy_above_hull_meV_per_atom": 0}, "notes_on_the_results": {"notes": ["By their coarse meshes of k-points, the list's energies can be several meV off.", "The crystal's relaxation began in space group Cmmm with 11 atoms in the primitive cell, and didn't keep that symmetry.", "Spins are opposed in all of the U1–U2 pairs at 3.65 Å and in none of the U2–U2 pairs at 3.73 Å. The pairs that O or F bridges at over 140° are U–O–U at 4.14 Å (178 to 180°) and 4.17 Å (145°), all opposed; and U–F–U at 4.63 Å (171°), all parallel.", "This is the lowest state found from 13 collinear starts. The list's distances and energies, per U, are from rougher runs with fewer k-points, on the structure relaxed from parallel spins. With the full k-points, and relaxed only where that promised a gain, this state lies 11.7 meV per U below parallel spins. Relaxing this order promised next to no gain, so its structure is the one to which the parallel start relaxed. The list leaves out further states, from −10.1 up.", "The electrons with a U may settle in several states, and this is the lowest that a search found in this cell. The orbitals with a U have less symmetry than the starting structure, and the atoms were free to follow. An order of f orbitals can distort a crystal far more here than it really does."]}}